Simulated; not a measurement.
{"material": "amorphous SiO₂/largely crystalline HfO₂ with an oxide layer of 50% P and 50% Y", "family": "dipole layers between amorphous silica and largely crystalline hafnia", "design": {"dopant": "P", "codopant": "Y", "share": 50}, "added_cations_1e14_per_cm2": {"P": 3.63, "Y": 3.63}, "method": "Learned potentials made this structure. NEP89 quenched the two films, and PET-MAD relaxed them, and then, with every mass set to 25 u, melted the middle of the stack at 5000 K, held it at 3200 K for 4.5 ps, cooled it to 1400 K in 9 ps and then to 100 K, and relaxed it. r²SCAN at 500 eV (PAW, Γ point, dipole correction) then relaxed it for up to 12 steps, towards 0.12 eV/Å. Atoms tagged 0 stayed where the potentials put them, and those tagged 2 moved as one body. A threshold shift is the vacuum step of a blank, which is the same stack with a layer of HfO₂, less this stack's. In trials with P alone, no chain of bonds joined the silica to the hafnia in 3 of 16 cells. The shift of such a cell is that of two separate faces with the oxide between them, and not of a bonded gate stack.", "check_against_measurements": "This method missed its check: for six elements, differences between mean shifts were 0.32 V off, where 0.25 was allowed and predicting no change gives 0.44. That supports a large change's direction, and not its size. The other quantities are unchecked. No measured shift was compared for P. Measured with Y alone, in other stacks: −0.14 V for 0.1 nm of its oxide, and −0.22 V for 0.7 nm (Zheng et al., IEEE Transactions on Electron Devices, 2022).", "limits": "There is no silicon channel, gate metal or fixed charge, and the layer was put at the interface by hand. The potentials have no explicit long-range electrostatics. PET-MAD's energies favour large dipoles more than r²SCAN's do, so it probably exaggerates differences between layers. The slab's free faces can set its gap.", "note": "This is one small glass. Its step scatters by about 0.8 V from glass to glass, so only the mean of many is a prediction. A state's shares are as the DFT code divides it among the atoms, and another division would give other shares.", "caution": "Some of these results are doubtful; see the notes after them.", "zero_of_the_shifts": "The blank only adds HfO₂ to HfO₂, which should shift nothing, yet its vacuum step lies 0.26 ± 0.05 V from that of the stack with no layer, for an unknown cause. So the zero of these shifts is unsure by about that much, and those from the blank were mostly more negative than the measured ones.", "threshold_shift_of_all_cells_V": {"mean": -0.352, "standard_error": 0.103, "cells": 126, "mean_from_the_stack_with_no_layer": -0.091}, "r2SCAN": {"vacuum_step_hafnia_less_silica_eV": -1.113, "slab_gap_eV": 4.213, "highest_filled_state_shares": {"O": 0.96, "Si": 0.0, "Hf": 0.04, "Y": 0.0, "P": 0.0}, "lowest_empty_state_shares": {"O": 0.38, "Si": 0.0, "Hf": 0.61, "Y": 0.0, "P": 0.0}, "threshold_shift_V": -0.253, "largest_force_left_eV_per_angstrom": 0.094, "dopants": {"P": {"effective_coordination_number": 3.94, "oxygen_bond_angstrom": 1.532, "share_of_its_oxygens_on_Si": 0.13, "share_of_its_oxygens_on_Hf": 0.67}, "Y": {"effective_coordination_number": 5.18, "oxygen_bond_angstrom": 2.268, "share_of_its_oxygens_on_Si": 0.67, "share_of_its_oxygens_on_Hf": 0.44}}, "Si_O_Si_bridges": 41, "oxygens_on_one_Si": 14, "O_O_bonds": 0}, "structure_from_the_learned_potentials": {"cell_angstrom": [10.5, 10.5, 30.0], "elements": "O O O O O Si Si O Si Si Si Si O O O O O O Si O O O Si O Si Si O Si Si O O O O O O Si O O O O Si O O O O Si Si Si O O O Si Si Si O O O O O O O Si O O O Si O O Si Si O O Hf O O O Hf Hf O O O O Hf O O Hf O O Hf O Hf O O O Hf O O O O O Hf Hf O O O O O O O Hf O O O O O O O Hf Hf Hf Hf O O O O O Hf O O Hf Hf O O Hf Hf O O Hf Hf O Hf Hf O O Y O O O O O O Y P P O O O O Y O P O O Y O P O O", "tags": "000111011101001011000011101100111010001100010100101011000010011110001111122112112121112111222211122221122222211211121122211122222212112112111221111111111111111111111111", "positions_angstrom": [[0.65, 7.372, 8.712], [7.923, 1.244, 8.941], [8.606, 9.774, 5.928], [1.729, 2.495, 12.865], [3.396, 9.322, 9.616], [7.328, 7.33, 9.988], [7.054, 9.508, 6.37], [6.016, 8.298, 9.904], [8.346, 2.783, 9.25], [4.257, 7.462, 12.311], [3.577, 5.791, 7.303], [6.343, 8.144, 14.424], [9.646, 9.429, 8.235], [1.666, 3.479, 5.376], [8.841, 8.014, 10.208], [0.365, 2.667, 7.474], [9.21, 4.592, 12.346], [1.555, 6.374, 11.008], [6.63, 6.561, 7.106], [2.725, 1.775, 6.997], [2.504, 6.864, 6.704], [7.392, 6.573, 8.55], [2.24, 0.961, 12.896], [2.45, 0.496, 11.364], [2.322, 1.067, 17.027], [6.426, 0.661, 8.678], [5.544, 0.34, 10.006], [8.905, 3.341, 11.451], [10.016, 9.482, 6.667], [9.395, 3.806, 5.603], [9.767, 2.923, 10.096], [7.173, 6.399, 11.259], [4.566, 9.006, 11.878], [0.58, 0.2, 6.484], [4.029, 3.624, 13.47], [1.262, 1.297, 7.487], [8.175, 3.65, 7.916], [7.003, 2.709, 5.677], [1.952, 10.01, 16.85], [4.112, 6.45, 11.054], [0.353, 3.848, 6.327], [1.536, 0.612, 8.916], [5.041, 6.431, 7.394], [3.592, 0.739, 13.773], [3.737, 4.37, 6.557], [1.4, 6.56, 12.631], [5.783, 1.675, 5.986], [3.136, 2.977, 5.992], [7.496, 3.314, 10.573], [4.432, 2.27, 5.259], [1.219, 10.387, 13.622], [7.929, 3.869, 6.33], [2.858, 5.587, 10.376], [2.039, 10.139, 10.081], [6.676, 9.743, 7.943], [6.801, 7.912, 6.201], [5.627, 1.62, 7.62], [6.175, 0.134, 5.544], [5.214, 8.988, 15.32], [0.434, 5.36, 6.944], [0.163, 8.031, 6.251], [10.189, 8.477, 9.43], [0.726, 9.225, 10.449], [5.386, 7.166, 13.447], [10.465, 7.224, 13.024], [0.928, 6.899, 7.157], [2.892, 5.455, 8.734], [7.207, 5.324, 6.219], [4.889, 9.375, 10.318], [2.656, 3.842, 12.704], [2.868, 4.132, 11.086], [1.758, 5.114, 13.282], [7.549, 7.147, 17.273], [1.491, 0.06, 22.728], [10.236, 8.166, 24.738], [6.028, 9.056, 20.872], [8.375, 5.098, 20.658], [3.239, 1.477, 23.212], [3.362, 6.532, 20.995], [0.026, 1.35, 20.965], [6.74, 0.107, 24.683], [6.586, 1.325, 21.119], [10.237, 6.725, 23.215], [7.336, 2.807, 14.22], [6.834, 6.684, 21.07], [7.192, 2.416, 19.564], [4.987, 7.84, 22.925], [9.61, 6.995, 16.935], [0.589, 8.468, 17.316], [1.146, 6.718, 18.626], [4.988, 9.313, 24.313], [8.499, 5.312, 22.729], [3.238, 0.108, 24.684], [8.485, 7.838, 22.927], [1.674, 2.352, 20.267], [3.257, 1.312, 21.004], [8.412, 0.776, 18.883], [6.734, 8.166, 24.741], [4.988, 2.591, 22.921], [6.739, 5.356, 24.684], [4.988, 4.063, 24.312], [1.552, 5.71, 20.542], [0.174, 9.516, 19.049], [10.241, 5.357, 24.688], [3.238, 5.358, 24.686], [3.239, 8.168, 24.739], [8.499, 0.06, 22.729], [1.49, 5.31, 22.729], [10.24, 0.106, 24.686], [8.294, 0.416, 16.81], [0.836, 4.191, 19.411], [8.488, 2.589, 22.926], [4.228, 9.65, 18.842], [10.18, 6.22, 21.064], [7.27, 7.06, 15.255], [1.487, 7.838, 22.928], [6.277, 7.513, 18.884], [10.302, 5.381, 18.017], [3.236, 6.728, 23.214], [6.736, 6.727, 23.215], [1.488, 9.313, 24.314], [6.505, 4.11, 20.643], [5.718, 1.111, 18.782], [6.147, 5.721, 17.011], [4.993, 0.064, 22.728], [10.24, 2.916, 24.736], [8.488, 9.312, 24.314], [6.736, 2.917, 24.737], [1.491, 2.588, 22.924], [1.49, 4.062, 24.313], [9.421, 10.272, 20.242], [3.24, 2.916, 24.738], [7.175, 9.217, 17.246], [4.629, 4.93, 20.676], [6.737, 1.479, 23.213], [8.896, 3.377, 20.0], [0.341, 4.222, 16.442], [8.491, 4.062, 24.313], [4.894, 0.2, 20.428], [4.754, 3.756, 16.36], [5.309, 10.238, 17.293], [10.239, 1.475, 23.212], [4.989, 5.313, 22.727], [2.897, 3.982, 20.806], [2.908, 9.296, 14.792], [1.187, 8.127, 15.399], [6.714, 3.504, 17.915], [8.778, 0.723, 14.614], [3.84, 1.022, 16.443], [4.622, 4.697, 18.684], [8.299, 8.498, 20.069], [8.292, 6.393, 12.976], [0.054, 2.792, 16.02], [6.852, 8.003, 20.196], [2.746, 7.558, 13.054], [7.613, 8.726, 13.557], [8.974, 1.998, 12.477], [2.048, 1.719, 18.457], [5.048, 2.281, 14.793], [9.683, 9.571, 16.339], [5.545, 4.402, 17.465], [8.46, 5.779, 18.74], [1.377, 1.987, 15.936], [9.988, 9.175, 14.194], [9.899, 2.929, 14.591], [8.634, 2.103, 13.98], [9.562, 2.124, 16.934], [6.523, 1.022, 16.188]]}, "structure_after_r2SCAN": {"cell_angstrom": [10.5, 10.5, 30.0], "elements": "O O O O O Si Si O Si Si Si Si O O O O O O Si O O O Si O Si Si O Si Si O O O O O O Si O O O O Si O O O O Si Si Si O O O Si Si Si O O O O O O O Si O O O Si O O Si Si O O Hf O O O Hf Hf O O O O Hf O O Hf O O Hf O Hf O O O Hf O O O O O Hf Hf O O O O O O O Hf O O O O O O O Hf Hf Hf Hf O O O O O Hf O O Hf Hf O O Hf Hf O O Hf Hf O Hf Hf O O Y O O O O O O Y P P O O O O Y O P O O Y O P O O", "tags": "000111011101001011000011101100111010001100010100101011000010011110001111122112112121112111222211122221122222211211121122211122222212112112111221111111111111111111111111", "positions_angstrom": [[0.65, 7.372, 8.712], [7.923, 1.244, 8.941], [8.606, 9.774, 5.928], [1.764, 2.42, 12.86], [3.41, 9.3, 9.584], [7.35, 7.316, 9.992], [7.054, 9.508, 6.37], [6.04, 8.283, 9.929], [8.346, 2.78, 9.249], [4.257, 7.414, 12.274], [3.577, 5.791, 7.303], [6.353, 8.029, 14.378], [9.646, 9.429, 8.235], [1.666, 3.479, 5.376], [8.849, 8.015, 10.208], [0.365, 2.667, 7.474], [9.227, 4.465, 12.397], [1.566, 6.283, 11.004], [6.63, 6.561, 7.106], [2.725, 1.775, 6.997], [2.504, 6.864, 6.704], [7.392, 6.573, 8.55], [2.255, 0.878, 12.883], [2.484, 0.456, 11.343], [2.295, 0.866, 17.007], [6.426, 0.661, 8.678], [5.549, 0.323, 10.007], [8.915, 3.248, 11.46], [10.016, 9.482, 6.667], [9.395, 3.806, 5.603], [9.772, 2.89, 10.088], [7.22, 6.333, 11.225], [4.552, 8.967, 11.861], [0.58, 0.2, 6.484], [4.085, 3.5, 13.448], [1.262, 1.297, 7.487], [8.175, 3.65, 7.916], [7.003, 2.709, 5.677], [1.856, 9.831, 16.851], [4.127, 6.411, 11.014], [0.353, 3.848, 6.327], [1.536, 0.612, 8.916], [5.041, 6.431, 7.394], [3.608, 0.624, 13.742], [3.737, 4.37, 6.557], [1.43, 6.46, 12.626], [5.783, 1.675, 5.986], [3.136, 2.977, 5.992], [7.502, 3.276, 10.588], [4.432, 2.27, 5.259], [1.231, 10.297, 13.59], [7.929, 3.869, 6.33], [2.878, 5.526, 10.371], [2.054, 10.118, 10.058], [6.676, 9.743, 7.943], [6.801, 7.912, 6.201], [5.627, 1.62, 7.62], [6.175, 0.134, 5.544], [5.21, 8.847, 15.266], [0.434, 5.36, 6.944], [0.163, 8.031, 6.251], [10.193, 8.477, 9.428], [0.74, 9.214, 10.44], [5.402, 7.083, 13.374], [10.48, 7.098, 13.001], [0.928, 6.899, 7.157], [2.892, 5.455, 8.734], [7.207, 5.324, 6.219], [4.894, 9.353, 10.309], [2.713, 3.754, 12.692], [2.922, 4.069, 11.077], [1.828, 5.03, 13.28], [7.526, 6.913, 17.218], [1.398, -0.284, 22.687], [10.142, 7.822, 24.697], [5.856, 8.711, 20.804], [8.291, 4.808, 20.611], [3.145, 1.133, 23.17], [3.279, 6.25, 20.973], [-0.058, 1.037, 20.92], [6.646, -0.237, 24.641], [6.524, 0.969, 21.074], [10.143, 6.381, 23.173], [7.347, 2.641, 14.209], [6.704, 6.371, 21.0], [7.095, 2.135, 19.548], [4.893, 7.496, 22.883], [9.581, 6.756, 16.884], [0.55, 8.24, 17.247], [1.104, 6.469, 18.602], [4.894, 8.969, 24.272], [8.405, 4.968, 22.687], [3.144, -0.236, 24.643], [8.391, 7.494, 22.885], [1.59, 2.082, 20.249], [3.152, 1.004, 20.969], [8.337, 0.534, 18.822], [6.64, 7.822, 24.7], [4.894, 2.247, 22.88], [6.646, 5.012, 24.642], [4.894, 3.719, 24.27], [1.475, 5.445, 20.499], [0.035, 9.225, 18.993], [10.147, 5.013, 24.647], [3.144, 5.014, 24.645], [3.145, 7.824, 24.697], [8.405, -0.284, 22.687], [1.396, 4.966, 22.688], [10.146, -0.238, 24.645], [8.285, 0.187, 16.763], [0.723, 3.935, 19.399], [8.395, 2.245, 22.885], [4.167, 9.378, 18.763], [10.093, 5.927, 21.032], [7.256, 6.914, 15.198], [1.394, 7.494, 22.886], [6.202, 7.214, 18.797], [10.263, 5.15, 17.977], [3.143, 6.384, 23.172], [6.642, 6.383, 23.173], [1.395, 8.969, 24.272], [6.411, 3.801, 20.623], [5.591, 0.886, 18.768], [6.206, 5.426, 16.862], [4.899, -0.28, 22.686], [10.146, 2.572, 24.694], [8.395, 8.968, 24.272], [6.643, 2.573, 24.696], [1.397, 2.244, 22.883], [1.397, 3.718, 24.272], [9.304, 10.001, 20.189], [3.147, 2.572, 24.696], [7.152, 8.99, 17.227], [4.57, 4.683, 20.618], [6.644, 1.135, 23.171], [8.806, 3.079, 20.008], [0.336, 4.005, 16.416], [8.398, 3.718, 24.271], [4.791, -0.095, 20.384], [4.693, 3.503, 16.362], [5.29, 10.021, 17.268], [10.146, 1.131, 23.17], [4.896, 4.969, 22.686], [2.855, 3.701, 20.706], [2.905, 9.199, 14.794], [1.199, 7.963, 15.342], [6.658, 3.25, 17.906], [8.767, 0.546, 14.555], [3.8, 0.75, 16.395], [4.636, 4.585, 18.618], [8.158, 8.229, 20.04], [8.299, 6.276, 12.962], [0.065, 2.578, 15.988], [6.726, 7.698, 20.132], [2.754, 7.488, 13.026], [7.635, 8.612, 13.534], [8.971, 1.87, 12.439], [2.021, 1.526, 18.429], [5.064, 2.102, 14.75], [9.646, 9.324, 16.258], [5.533, 4.175, 17.415], [8.422, 5.513, 18.696], [1.398, 1.795, 15.891], [10.012, 9.044, 14.122], [9.912, 2.726, 14.562], [8.637, 1.936, 13.948], [9.59, 1.876, 16.899], [6.523, 0.819, 16.178]]}, "notes_on_the_results": {"known_limit": "The melt's height was fixed by an assumed volume for each oxide, mostly near its crystal's, so the added thickness largely repeats that input, and says little about which volumes suit a glass. Also, the blank's own HfO₂ opens about two Si–O–Si bridges a cell, and leaves about four more oxygens on one Si, so a gain in bridges against the blank needn't mean that a layer makes any. "}, "run_times": ["melt and quench of 2 cells with the learned potential PET-MAD, 64 runs (168 atoms): 2,067 to 4,628 s each on 4 vCPUs (AMD EPYC, Intel Xeon).", "r²SCAN relaxation, 128 runs (168 atoms): 126 to 1,154 s each on 16 vCPUs (AMD EPYC, Intel Xeon).", "HSE06 single point, 4 runs (168 atoms): 426 to 1,003 s each on 16 vCPUs (AMD EPYC, Intel Xeon)."]}